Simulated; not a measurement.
{"formula": "MgNi2Ga3", "space_group": "Cmcm", "property": "optical response and colour of a metal", "method": {"name": "r²SCAN", "program": "dft", "known_error": "In our tests on 21 metals, its reflectance near 633 nm missed the measured one by 4 percentage points in the median, but by 19 to 28 in copper, TiN and AuAl₂, and in an earlier test by 38 in VN."}, "notes": ["The spectrum is that of independent particles, without local fields or spin–orbit coupling. The free electrons' damping isn't calculated, but taken as 0.1 eV. The transitions between bands are smeared by 0.1 eV, and their lifetimes, which would smooth peaks and dips, are left out.", "A reflectance is a flat surface's at normal incidence, and the colour is that of its mirror reflection in daylight. They and ε are means over polarisations. The film is free-standing and has that mean ε, and the sunlight is AM1.5G. The sphere is far smaller than the wavelength, and a value for a range is a mean over photon energy. The dip is the lowest clear local minimum from 390 to 750 nm, and its place is only rough.", "The lowest plasmon is taken as the first energy at which ε₁ rises through zero with an ε₂ under 2, or under 5 if that zero is sharp. The strongest peak of energy loss can lie far higher. Over 8 eV ε₁ often grazes zero, so the plasmon can be many eV wide, and another zero could have counted. Its energy hasn't been tested against measurement."], "structure": {"cell": {"a": 8.665, "b": 8.105, "c": 5.082}, "sites": [["Mg", "4c", 0, 0.0958, 0.25], ["Ni", "8e", 0.2624, 0, 0], ["Ga", "4c", 0, 0.5025, 0.25], ["Ga", "8g", 0.1803, 0.7646, 0.25]], "relaxed_in": "r²SCAN", "starting_structure": "a calculated one from the Alexandria database"}, "values": {"unscreened_plasma_energy_of_free_electrons_eV": 5.4, "least_unscreened_plasma_energy_over_polarisations_eV": 4.14, "polarisation_of_plasmon_and_onset": "along b", "lowest_plasmon_eV": 14.55, "interband_onset_eV": null, "reflectance_percent": {"450 nm": 48, "550 nm": 51, "633 nm": 56, "650 nm": 58}, "permittivity_at_633_nm": {"ε1": -4.7, "ε2": 14}, "dip_in_reflectance": {"wavelength_nm": 400, "reflectance_percent": 44}, "interband_ε2": {"0.5 eV": 99, "0.75 eV": 43, "1 eV": 20, "1.25 eV": 18, "1.5 eV": 17, "2 eV": 13, "3 eV": 13, "5 eV": 8.3}, "plasmonic_quality_−ε1/ε2_at_633_nm": 0.33, "colour_CIELAB": {"L*": 77, "a*": 2, "b*": 3, "C*": 4}, "sunlight_absorbed_by_an_opaque_piece_percent": 37, "daylight_through_a_10_nm_film_percent": 32, "width_of_hyperbolic_range_eV": 0.0, "absorption_of_a_small_sphere_in_water_um2_per_um3": {"400 to 700 nm": 18, "700 to 1350 nm": 5.2}, "mean_interband_ε2_from_800_to_2500_nm": 33}, "ground_state": {"method": "r²SCAN", "program": "dft", "energy_above_hull_meV_per_atom": 80, "magnetic_order": "none"}, "notes_on_the_results": {"notes": ["The free electrons' plasma energy is 5.40 eV (5.4 along a, 6.4 along b and 4.1 along c). The plasmon is given for light polarised along b, where the crystal conducts best. That polarisation's ε₁ first rises through zero at 3.10 eV, but with an ε₂ of 12 that is too damped to count as a plasmon. The lowest zero that is sharp, or has little loss, is the plasmon at 14.55 eV.", "Up to 8 eV, the mean ε₂ of the transitions between bands has a local peak of 17 at 3.5 eV. For light polarised along b, the ε₂ of the transitions between bands is already over 1 at 0.3 eV, the lowest energy that is looked at, so no onset is given. A clear window, in which it stays under 1 just above the plasmon, is looked for only where the plasmon lies under 5 eV.", "At 633 nm, by axis, ε is −8.1 + 18i along a, −6.7 + 10i along b and 0.73 + 14i along c. Depending on the polarisation, it reflects 62% along a, 60% along b and 47% along c, a contrast of 15 points.", "The absorption of a small sphere of it in water has no strong, clear peak between 0.5 and 5 eV, but rises to 65 μm² per μm³ by 5 eV. The sphere's plasmon needs ε₁ near −3.5 and a small ε₂.", "From 1.75 eV to 3.09 eV, ε₁ is negative for one polarisation and positive for another, and that is the widest of several such stretches. But to count as hyperbolic it has to be larger in size than ε₂ in both, and no such range is 0.05 eV wide. Within that stretch it comes nearest at 2.32 eV, where ε is −6.3 + 14i along a, −3.1 + 12i along b and 6.6 + 14i along c."]}, "run_times": {"this_property": ["r²SCAN single point with independent-particle optics (12 atoms, 336 k-points, 168-point k-mesh for the optics, 162 bands, k·p interpolation between the k-points): 2.9 min on 4 vCPUs (Intel Xeon)."]}}